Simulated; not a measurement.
{"formula": "Pt3In", "space_group": "I4/mmm", "property": "relaxed structure and formation energy", "method": {"name": "r²SCAN", "program": "our DFT code", "known_error": "On alloys and other crystals with few anions or none in our tests, it missed measured formation enthalpies by 0.05 eV per atom and volumes by 1.5% on average. Its competing phases and elements may have used any of our builds. Put on one zero, their energies agreed within 0.13 meV per atom in nine of ten, but about one magnetic run in fifty ended in another state."}, "notes": ["A learned potential took the relaxation's first steps, and DFT finished it. No distortion of lower symmetry was looked for, except any that an order of spins or orbitals brings, so the crystal may be unstable against one.", "The values with spin–orbit coupling rest on a further run, with no atom moved. All the others leave it out. In our tests on six compounds, our DFT code and VASP differed by 0.01 eV per atom on average in the coupling's effect on the formation energy.", "The hull is built from a list of measured and predicted phases of these elements, in the same method. Most of those were relaxed by a learned potential and then loosely by DFT, which in a few left the potential's cell as it was.", "In our tests the cohesive energies of 22 transition metals missed by 0.4 eV per atom on average, and a compound carries its elements' errors in proportion.", "The states at the Fermi level are averaged over about 0.1 eV.", "A label such as Pt1 counts that element's sites, in the structure's order.", "The formation energy is relative to fcc Pt and tetragonal In."], "values": {"formation_energy_eV_per_atom": -0.4, "energy_above_hull_meV_per_atom": 33, "cohesive_energy_eV_per_atom": 5.26, "band_gap_eV": 0.0, "states_at_fermi_level_per_eV_per_atom": 0.67, "unenhanced_sommerfeld_coefficient_mJ_per_K2_per_mol_of_atoms": 1.58, "density_g_per_cm3": 17.88, "volume_Å3_per_atom": 16.25, "magnetic_order": "none", "formation_energy_with_spin_orbit_eV_per_atom": -0.369, "band_gap_with_spin_orbit_eV": 0.0, "states_at_fermi_level_with_spin_orbit_per_eV_per_atom": 0.56, "dimensions_of_bonding": 3, "is_polar": false, "nearest_neighbours_Å": {"Pt–In": 2.82, "Pt–Pt": 2.82}, "neighbours": {"Pt1": "4 In at 2.82 Å and 8 Pt (4 at 2.82 and 4 at 2.89 Å) [cuboctahedron]", "Pt2": "8 Pt (4 at 2.82 and 4 at 2.89 Å) and 4 In at 2.83 Å [cuboctahedron]", "Pt3": "8 Pt at 2.82 Å and 4 In at 2.89 Å [cuboctahedron]", "In": "12 Pt (4 at 2.82, 4 at 2.83 and 4 at 2.89 Å) [cuboctahedron]"}, "shortest_distances_of_other_pairs_Å": {"In–In": 3.89}, "lowest_mixture_of_other_formulas": [{"formula": "Pt11In5", "space_group": "P2/m", "share_of_atoms": 0.571, "formation_energy_eV_per_atom": -0.478, "structure_is_from": "the Materials Project"}, {"formula": "Pt5In", "space_group": "Cmmm", "share_of_atoms": 0.429, "formation_energy_eV_per_atom": -0.285, "structure_is_from": "Alexandria"}], "energy_above_that_mixture_meV_per_atom": -5}, "measured": ["Measured on InPt3 (Cu3Au type, Pm-3m): Sommerfeld coefficient 2.07 mJ/(K²·mol of atoms).", "Measured on InPt3 (Cu3Au type, Pm-3m): band gap 0 eV (a metal, no gap).", "Measured on Pt3In (yixunite, Pm-3m): density 18.33 g/cm³ (given as specific gravity).", "Measured on InPt3 (Pm-3m): volume 15.86 Å³/atom (diffraction)."], "structure": {"cell": {"a": 4.085, "c": 15.584}, "sites": [["Pt", "4c", 0, 0.5, 0], ["Pt", "4d", 0, 0.5, 0.25], ["Pt", "4e", 0, 0, 0.125], ["In", "4e", 0, 0, 0.3753]], "relaxed_in": "r²SCAN", "before_relaxation": {"source": "a calculated one from the Alexandria database", "space_group": "I4/mmm", "cell": {"a": 4.116, "c": 15.735}, "sites": [["Pt", "4c", 0, 0.5, 0], ["Pt", "4d", 0, 0.5, 0.25], ["Pt", "4e", 0, 0, 0.1254], ["In", "4e", 0, 0, 0.3756]]}}, "notes_on_the_results": {"notes": ["The crystal lies 33 meV per atom above another structure of this formula, a measured one (COD 9009698) in space group Pm-3m. That structure has a formation energy of −0.433 eV per atom and 16.2 Å³ per atom, and is listed with 4 atoms in its primitive cell. On its own mesh of k-points, that structure's gap is zero in r²SCAN.", "The relaxed crystal is itself among the listed phases, one built by analogy with a form of Pd₃In.", "No lower state came from starting with parallel or opposed spins."]}, "run_times": {"relaxation_and_ground_state": ["The learned potential PET-MAD, first guess at the structure, which DFT may not use (8 atoms): 15 s on 4 vCPUs (Intel Xeon).", "Our DFT code, r²SCAN single point, 11 runs (8 atoms): from 7 s (243 k-points, light settings) to 27 s (243 k-points, spin-polarised, light settings) on 4 vCPUs, summing to 2.5 min.", "Our DFT code, r²SCAN relaxation (8 atoms, 400 k-points, 6 steps): 17 s on 4 vCPUs (Intel Xeon).", "Our DFT code, r²SCAN single point with band energies (8 atoms, 400 k-points, bands at 172 k-points): 28 s on 4 vCPUs (Intel Xeon).", "Our DFT code, r²SCAN single point with density of states (8 atoms, 147 k-points, 1,176-point k-mesh for the density of states): 15 s on 4 vCPUs (Intel Xeon).", "Our DFT code, r²SCAN+SOC single point with density of states (8 atoms, 147 k-points, 1,176-point k-mesh for the density of states): 17 s on 16 vCPUs (AMD EPYC).", "Together these used 19 vCPU-minutes."]}}